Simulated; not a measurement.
{"material": "amorphous Zr₁O₁.₄₅N₀.₃₆ on monolayer WSe₂", "family": "amorphous insulators on monolayer channels", "design": {"channel": "WSe2", "host": "Zr", "guest": "Zr", "share": 0.5, "nitrogen": 0.2}, "what": "one periodic stack of amorphous Zr₁O₁.₄₅N₀.₃₆ and monolayer WSe₂, with two interfaces", "formula": "W12Zr42H8N16O64Se24", "method": "A stack is periodic, with one perfect trigonal prismatic sheet of 12 formula units between the two faces of a film of the insulator. The film was melted and quenched alone by the learned potential PET-MAD, with every mass set to 25 u, and four hydrogens on each face, which extra anions balance (two H₂O in an oxide). Restraints kept it within 21 Å, the anions apart, and each hydrogen on an anion near its face. That potential, with D3's dispersion, laid the sheet on the film and set the stack's height. Then r²SCAN+rVV10 relaxed its atoms for up to about eight steps at Γ, and r²SCAN at one other k-point lined up the sheet and the film's middle by the potentials at their atoms. The insulator's edges are medians over 6 cells of the glass alone, which PET-MAD quenched and r²SCAN relaxed. They are from PBE0 with 1/ε∞ of exact exchange, in one snapshot of PET-MAD's zero-point and 300 K vibrations. The sheet is cut from the 2H crystal, as r²SCAN+rVV10 relaxes that. Its edges are the free sheet's in HSE06, each moved as spin–orbit coupling moves r²SCAN's. The code is our DFT code, but for the crystal, the spin–orbit shifts and the glass's ε∞, which are VASP's.", "check_against_measurements": {"summary": "This method failed its check, against 20 barriers for holes by photoemission on MoS₂ and WS₂ of one or more layers. A change of insulator was 1.31 eV off (root mean square), where 0.5 was allowed and predicting no change gives 1.28. The values were 1.0 eV off, and the worst, one each of TiO₂ and ZnO, 2.5 eV. Three changes of channel on silica were 0.95 eV off, against 0.57. Six conduction edges by internal photoemission were from 0.4 eV too low to 1.4 eV too high. These figures are from before hydrogen was tethered to the anions in the melt. The channel's gap, which the barrier for electrons subtracts, is unchecked, as are the density, the permittivity and the bonds.", "properties": {}}, "caveats": ["The barriers rest on the dipoles of the film's faces, which the potential and the assumed amount of hydrogen set, and the standard errors leave that out. The potential feels no long-range field, and nothing keeps a film unpolarised. So a stack's barriers are for the film's middle, between faces whose own can differ by 2 eV. An insulator that is grown on a sheet may meet it quite differently, and its screening of the sheet's gap isn't included.", "A stack has a gap if r²SCAN gives it over 0.3 eV at its one k-point. The others are averaged in, and the mean is unsound if they are the majority.", "By our own rule, a cell is partly crystallised if its cations' strongest Bragg peak is over half a perfect crystal's. Glassy ones have 0.15 to 0.4 of it, and some lie between.", "The hybrid's gaps of these glasses can miss those of real films by about 2 eV either way. Silica's is 9.9 eV against a measured 8.9 (Afanas'ev and Stesmans, 2000).", "The quick quench leaves defects in some films, such as molecules of water, or silicon with under four anions."], "this_stack": {"electron_barrier_ev": 0.47, "hole_barrier_ev": 1.907, "r2scan_gap_at_one_k_point_ev": 2.055}, "mean_of_all_stacks": {"electron_barrier_ev": 0.966, "hole_barrier_ev": 1.41, "percent_with_a_gap": 100.0}, "partly_crystallised": false, "strongest_bragg_peak_of_the_cations": 0.481, "closest_pair_across_without_hydrogen": {"atoms": "Se–O", "angstrom": 2.97}, "hydrogens_on_no_anion": 0, "oxygens_with_two_or_more_hydrogens": 1, "quench_ps": 14.7, "structure_from_learned_potential": {"lattice_angstrom": [[11.424, 0.0, 0.0], [-5.712, 9.894, 0.0], [0.0, 0.0, 25.214]], "sites_fractional": [["W", 0.1686, 0.6971, 0.0611], ["Se", 0.836, 0.3635, 0.9958], ["Se", 0.8358, 0.3634, 0.1279], ["W", 0.3352, 0.0312, 0.0607], ["Se", 0.0015, 0.6965, 0.9955], ["Se", 0.0026, 0.6971, 0.1274], ["W", 0.1686, 0.1962, 0.0616], ["Se", 0.8363, 0.8649, 0.9962], ["Se", 0.8355, 0.8625, 0.1279], ["W", 0.3355, 0.5291, 0.061], ["Se", 0.0019, 0.1962, 0.9959], ["Se", 0.0031, 0.1974, 0.1281], ["W", 0.5015, 0.8628, 0.0615], ["Se", 0.1686, 0.5295, 0.9955], ["Se", 0.1695, 0.5309, 0.1268], ["W", 0.5027, 0.363, 0.0614], ["Se", 0.1677, 0.0297, 0.995], ["Se", 0.1689, 0.0298, 0.1274], ["W", 0.6703, 0.6965, 0.0612], ["Se", 0.3356, 0.3624, 0.9953], ["Se", 0.3363, 0.3632, 0.127], ["W", 0.8367, 0.0304, 0.0625], ["Se", 0.5026, 0.6964, 0.9954], ["Se", 0.5031, 0.6958, 0.1262], ["W", 0.6694, 0.1975, 0.0619], ["Se", 0.3356, 0.8633, 0.9952], ["Se", 0.335, 0.8655, 0.1259], ["W", 0.8355, 0.5296, 0.0617], ["Se", 0.5038, 0.1972, 0.9953], ["Se", 0.5016, 0.1961, 0.1274], ["W", 0.0021, 0.8637, 0.0616], ["Se", 0.6697, 0.5296, 0.9954], ["Se", 0.6691, 0.5297, 0.1273], ["W", 0.002, 0.3629, 0.0618], ["Se", 0.6695, 0.0291, 0.997], ["Se", 0.6676, 0.0292, 0.1278], ["O", 0.2169, 0.1159, 0.6363], ["O", 0.8137, 0.7845, 0.6045], ["Zr", 0.2393, 0.945, 0.4089], ["O", 0.2989, 0.5416, 0.4989], ["Zr", 0.6149, 0.3799, 0.6308], ["Zr", 0.0586, 0.8921, 0.7625], ["O", 0.8263, 0.7011, 0.28], ["O", 0.1237, 0.9154, 0.8383], ["Zr", 0.0496, 0.0478, 0.4872], ["O", 0.702, 0.743, 0.3817], ["Zr", 0.9484, 0.7406, 0.4515], ["N", 0.859, 0.8561, 0.4764], ["Zr", 0.4569, 0.3138, 0.3505], ["O", 0.0495, 0.3135, 0.5058], ["O", 0.8345, 0.2934, 0.3708], ["Zr", 0.3834, 0.0541, 0.6553], ["O", 0.5968, 0.2492, 0.3506], ["N", 0.0628, 0.1663, 0.4207], ["O", 0.8963, 0.2094, 0.6408], ["O", 0.8936, 0.4013, 0.6979], ["O", 0.6022, 0.4944, 0.8182], ["O", 0.9186, 0.4239, 0.4633], ["O", 0.9473, 0.9439, 0.6909], ["Zr", 0.26, 0.3649, 0.4409], ["Zr", 0.769, 0.4214, 0.3979], ["O", 0.7493, 0.2357, 0.5461], ["O", 0.5813, 0.3306, 0.551], ["O", 0.6495, 0.499, 0.3678], ["O", 0.6096, 0.1963, 0.6438], ["N", 0.6929, 0.5013, 0.7011], ["Zr", 0.8968, 0.1924, 0.5585], ["O", 0.006, 0.4444, 0.5817], ["Zr", 0.0249, 0.6458, 0.607], ["O", 0.8612, 0.4767, 0.812], ["O", 0.4465, 0.2463, 0.6834], ["Zr", 0.786, 0.4247, 0.5233], ["O", 0.2987, 0.1088, 0.3592], ["Zr", 0.5862, 0.5727, 0.4397], ["O", 0.7567, 0.543, 0.4644], ["Zr", 0.2997, 0.3103, 0.6715], ["Zr", 0.6155, 0.0742, 0.496], ["O", 0.606, 0.7199, 0.6955], ["Zr", 0.3387, 0.7985, 0.2923], ["Zr", 0.7449, 0.8573, 0.5467], ["Zr", 0.4541, 0.8467, 0.5946], ["O", 0.5051, 0.6904, 0.2947], ["Zr", 0.6486, 0.6393, 0.3123], ["O", 0.2532, 0.2244, 0.5024], ["O", 0.2473, 0.4286, 0.2455], ["O", 0.1888, 0.5774, 0.3079], ["O", 0.8433, 0.7473, 0.8868], ["O", 0.1161, 0.8523, 0.59], ["Zr", 0.3383, 0.5308, 0.327], ["O", 0.5759, 0.9658, 0.4175], ["O", 0.2579, 0.3184, 0.3522], ["Zr", 0.7519, 0.9192, 0.4216], ["N", 0.4157, 0.5569, 0.4061], ["O", 0.478, 0.4532, 0.2956], ["O", 0.504, 0.4967, 0.5129], ["Zr", 0.4088, 0.7306, 0.4446], ["N", 0.8544, 0.7314, 0.7629], ["O", 0.3974, 0.0066, 0.5784], ["Zr", 0.5495, 0.3732, 0.7559], ["O", 0.0257, 0.0484, 0.7861], ["O", 0.5998, 0.7663, 0.4744], ["N", 0.0928, 0.7161, 0.7723], ["N", 0.9433, 0.6161, 0.3793], ["Zr", 0.1144, 0.1005, 0.3495], ["O", 0.3544, 0.735, 0.2207], ["Zr", 0.0589, 0.3991, 0.657], ["O", 0.7278, 0.017, 0.7157], ["O", 0.1319, 0.6046, 0.6713], ["O", 0.4662, 0.4331, 0.6206], ["O", 0.3626, 0.731, 0.3681], ["O", 0.7051, 0.1861, 0.8862], ["O", 0.5334, 0.7197, 0.5839], ["O", 0.8039, 0.054, 0.3613], ["Zr", 0.0295, 0.957, 0.6187], ["O", 0.5104, 0.9788, 0.3028], ["Zr", 0.1146, 0.5351, 0.5091], ["O", 0.6474, 0.8095, 0.806], ["O", 0.8063, 0.505, 0.5985], ["N", 0.2093, 0.7229, 0.4532], ["Zr", 0.7332, 0.1991, 0.7004], ["N", 0.4447, 0.3474, 0.4284], ["Zr", 0.9405, 0.2556, 0.4287], ["N", 0.4343, 0.8999, 0.6708], ["Zr", 0.2537, 0.7682, 0.7177], ["N", 0.9556, 0.0372, 0.5621], ["O", 0.231, 0.9428, 0.711], ["O", 0.1312, 0.4448, 0.4115], ["Zr", 0.1233, 0.6132, 0.3806], ["N", 0.239, 0.7017, 0.5696], ["N", 0.8032, 0.0879, 0.4771], ["O", 0.3745, 0.744, 0.7636], ["Zr", 0.2508, 0.8643, 0.5251], ["O", 0.6682, 0.983, 0.5676], ["O", 0.1638, 0.8052, 0.2546], ["Zr", 0.4426, 0.2471, 0.4929], ["O", 0.2015, 0.816, 0.3469], ["Zr", 0.7247, 0.6917, 0.8242], ["O", 0.9851, 0.6335, 0.5222], ["O", 0.2357, 0.4235, 0.6202], ["O", 0.3787, 0.38, 0.7406], ["O", 0.047, 0.9856, 0.2862], ["O", 0.6483, 0.2654, 0.4604], ["O", 0.4497, 0.8765, 0.5087], ["Zr", 0.7732, 0.7111, 0.6845], ["N", 0.0442, 0.9068, 0.3855], ["Zr", 0.9049, 0.5651, 0.7414], ["N", 0.1258, 0.9159, 0.4814], ["Zr", 0.4025, 0.5293, 0.5684], ["O", 0.3934, 0.0542, 0.4688], ["N", 0.6308, 0.2323, 0.7624], ["Zr", 0.5685, 0.8343, 0.7407], ["O", 0.9641, 0.708, 0.6723], ["Zr", 0.0145, 0.8036, 0.3105], ["Zr", 0.6473, 0.0967, 0.3542], ["Zr", 0.7737, 0.2791, 0.8191], ["O", 0.1076, 0.2731, 0.7021], ["Zr", 0.9453, 0.1076, 0.735], ["O", 0.8781, 0.2214, 0.7733], ["H", 0.4327, 0.724, 0.2189], ["H", 0.2995, 0.411, 0.2196], ["H", 0.2157, 0.483, 0.2276], ["H", 0.1491, 0.7912, 0.2168], ["H", 0.107, 0.7041, 0.8112], ["H", 0.1303, 0.9955, 0.8538], ["H", 0.6752, 0.1234, 0.9152], ["H", 0.9408, 0.7953, 0.8831]]}, "structure_after_r2scan": {"lattice_angstrom": [[11.424, 0.0, 0.0], [-5.712, 9.894, 0.0], [0.0, 0.0, 25.214]], "sites_fractional": [["W", 0.1856, 0.7215, 0.0585], ["Se", 0.8512, 0.387, 0.9922], ["Se", 0.8519, 0.3876, 0.1249], ["W", 0.3519, 0.0551, 0.0581], ["Se", 0.0186, 0.721, 0.9923], ["Se", 0.0183, 0.7209, 0.1246], ["W", 0.1846, 0.2205, 0.0586], ["Se", 0.8524, 0.8892, 0.9927], ["Se", 0.8522, 0.8869, 0.1255], ["W", 0.3518, 0.5542, 0.0585], ["Se", 0.0175, 0.22, 0.9925], ["Se", 0.0191, 0.2217, 0.1253], ["W", 0.5179, 0.887, 0.0592], ["Se", 0.1851, 0.5543, 0.9923], ["Se", 0.1845, 0.554, 0.1245], ["W", 0.5194, 0.3877, 0.0586], ["Se", 0.1845, 0.0542, 0.992], ["Se", 0.1855, 0.0543, 0.1248], ["W", 0.6866, 0.7211, 0.0584], ["Se", 0.352, 0.3873, 0.9924], ["Se", 0.3523, 0.3873, 0.1244], ["W", 0.8523, 0.054, 0.0597], ["Se", 0.519, 0.7212, 0.9925], ["Se", 0.52, 0.7203, 0.1243], ["W", 0.6851, 0.221, 0.0588], ["Se", 0.3525, 0.8879, 0.9922], ["Se", 0.3514, 0.8896, 0.1244], ["W", 0.8518, 0.5538, 0.0584], ["Se", 0.5195, 0.2217, 0.9921], ["Se", 0.5182, 0.2206, 0.1249], ["W", 0.0183, 0.8878, 0.0586], ["Se", 0.6854, 0.554, 0.9921], ["Se", 0.6858, 0.5542, 0.1249], ["W", 0.018, 0.3873, 0.0585], ["Se", 0.6857, 0.0531, 0.9938], ["Se", 0.6845, 0.054, 0.1255], ["O", 0.211, 0.1061, 0.6377], ["O", 0.809, 0.7771, 0.6053], ["Zr", 0.2366, 0.9373, 0.4098], ["O", 0.294, 0.5352, 0.4992], ["Zr", 0.6094, 0.3713, 0.6321], ["Zr", 0.0515, 0.8821, 0.7623], ["O", 0.8261, 0.6971, 0.2818], ["O", 0.112, 0.9036, 0.8386], ["Zr", 0.049, 0.0439, 0.4894], ["O", 0.695, 0.7369, 0.3815], ["Zr", 0.9441, 0.7328, 0.4531], ["N", 0.8568, 0.8513, 0.4771], ["Zr", 0.4538, 0.3051, 0.3505], ["O", 0.0495, 0.3056, 0.506], ["O", 0.8331, 0.2902, 0.3714], ["Zr", 0.3796, 0.0461, 0.6575], ["O", 0.5936, 0.2413, 0.3532], ["N", 0.0631, 0.1598, 0.4223], ["O", 0.8931, 0.2026, 0.6424], ["O", 0.893, 0.3985, 0.6984], ["O", 0.6025, 0.4921, 0.818], ["O", 0.9118, 0.4113, 0.4655], ["O", 0.9406, 0.9347, 0.6922], ["Zr", 0.2554, 0.3587, 0.4426], ["Zr", 0.7655, 0.4139, 0.3999], ["O", 0.7444, 0.2267, 0.548], ["O", 0.5774, 0.3237, 0.5528], ["O", 0.6463, 0.4929, 0.3684], ["O", 0.6047, 0.1884, 0.6463], ["N", 0.6856, 0.4955, 0.7021], ["Zr", 0.8966, 0.1898, 0.5594], ["O", 0.9981, 0.4327, 0.5819], ["Zr", 0.0192, 0.6375, 0.6087], ["O", 0.8664, 0.4708, 0.8162], ["O", 0.4413, 0.2395, 0.685], ["Zr", 0.7829, 0.4174, 0.5251], ["O", 0.2954, 0.1011, 0.3601], ["Zr", 0.5806, 0.5648, 0.4397], ["O", 0.7505, 0.5359, 0.4663], ["Zr", 0.2932, 0.3012, 0.6717], ["Zr", 0.6133, 0.0685, 0.4969], ["O", 0.6007, 0.7153, 0.6953], ["Zr", 0.3382, 0.7933, 0.2924], ["Zr", 0.741, 0.8513, 0.5479], ["Zr", 0.4528, 0.8406, 0.5954], ["O", 0.5, 0.6825, 0.2954], ["Zr", 0.6464, 0.6325, 0.3121], ["O", 0.2505, 0.2168, 0.5038], ["O", 0.2435, 0.4228, 0.2457], ["O", 0.1918, 0.5746, 0.3087], ["O", 0.8419, 0.7464, 0.8875], ["O", 0.1083, 0.842, 0.5909], ["Zr", 0.3359, 0.5221, 0.3275], ["O", 0.5748, 0.9611, 0.4187], ["O", 0.2548, 0.3116, 0.3528], ["Zr", 0.7494, 0.9103, 0.4231], ["N", 0.4107, 0.5514, 0.4071], ["O", 0.4741, 0.446, 0.2962], ["O", 0.4919, 0.481, 0.5121], ["Zr", 0.4061, 0.7277, 0.4452], ["N", 0.8466, 0.723, 0.764], ["O", 0.3907, 0.9964, 0.5811], ["Zr", 0.5405, 0.3673, 0.7569], ["O", 0.0238, 0.0422, 0.7856], ["O", 0.5969, 0.7587, 0.4753], ["N", 0.0829, 0.7042, 0.7718], ["N", 0.9399, 0.6079, 0.3831], ["Zr", 0.1129, 0.0957, 0.3505], ["O", 0.3591, 0.7396, 0.2194], ["Zr", 0.0563, 0.3931, 0.658], ["O", 0.7236, 0.0124, 0.7167], ["O", 0.1353, 0.5993, 0.6697], ["O", 0.461, 0.4253, 0.6215], ["O", 0.3639, 0.7331, 0.3697], ["O", 0.6746, 0.1789, 0.8871], ["O", 0.5271, 0.7095, 0.5838], ["O", 0.8093, 0.0565, 0.3665], ["Zr", 0.0235, 0.948, 0.6199], ["O", 0.51, 0.9729, 0.3043], ["Zr", 0.1106, 0.5286, 0.51], ["O", 0.6436, 0.8079, 0.8063], ["O", 0.8021, 0.4973, 0.6004], ["N", 0.2042, 0.7171, 0.4534], ["Zr", 0.7334, 0.1962, 0.7014], ["N", 0.4402, 0.3412, 0.428], ["Zr", 0.9364, 0.2458, 0.4284], ["N", 0.4306, 0.8908, 0.6723], ["Zr", 0.2473, 0.7587, 0.7194], ["N", 0.9508, 0.0306, 0.564], ["O", 0.2268, 0.9345, 0.7123], ["O", 0.1253, 0.4372, 0.4123], ["Zr", 0.1201, 0.6066, 0.3809], ["N", 0.2314, 0.6916, 0.5688], ["N", 0.8009, 0.0813, 0.4797], ["O", 0.3702, 0.7398, 0.7655], ["Zr", 0.2463, 0.858, 0.5266], ["O", 0.6607, 0.9728, 0.5692], ["O", 0.1665, 0.8032, 0.2544], ["Zr", 0.4414, 0.2431, 0.4932], ["O", 0.1971, 0.8076, 0.3472], ["Zr", 0.72, 0.6902, 0.8259], ["O", 0.9778, 0.6241, 0.5231], ["O", 0.2285, 0.4116, 0.6197], ["O", 0.3723, 0.3759, 0.7407], ["O", 0.0477, 0.983, 0.286], ["O", 0.6427, 0.2585, 0.4622], ["O", 0.4454, 0.8705, 0.51], ["Zr", 0.7664, 0.7037, 0.6852], ["N", 0.0417, 0.8991, 0.3853], ["Zr", 0.8891, 0.5518, 0.7453], ["N", 0.1222, 0.9098, 0.4821], ["Zr", 0.396, 0.5186, 0.5689], ["O", 0.3881, 0.047, 0.4702], ["N", 0.6341, 0.237, 0.763], ["Zr", 0.5627, 0.8294, 0.7406], ["O", 0.9595, 0.6996, 0.6745], ["Zr", 0.0163, 0.8034, 0.3088], ["Zr", 0.6461, 0.0916, 0.3549], ["Zr", 0.7686, 0.2729, 0.8216], ["O", 0.1037, 0.2678, 0.7037], ["Zr", 0.9407, 0.1014, 0.7358], ["O", 0.8719, 0.2141, 0.7751], ["H", 0.4332, 0.7215, 0.2184], ["H", 0.2979, 0.4072, 0.2202], ["H", 0.2115, 0.4768, 0.2278], ["H", 0.1559, 0.7936, 0.2163], ["H", 0.0952, 0.69, 0.8108], ["H", 0.1172, 0.9834, 0.8539], ["H", 0.6048, 0.0919, 0.899], ["H", 0.9392, 0.79, 0.8825]]}, "definitions": "The barrier for holes is the channel's valence edge less the insulator's, and that for electrons is the insulator's conduction edge less the channel's. By our own rule, the glass's valence edge passes over one filled level for every 20 anions, which in oxides usually puts it 0.2 to 0.7 eV under the highest, and with nitrogen can put it further. Its conduction edge passes over up to as many empty levels that are spread over fewer than ten atoms.", "run_times": ["r²SCAN and HSE06 on the channel in our DFT code, 2 runs (3 to 12 atoms): 24 to 45 s each on 16 vCPUs (AMD EPYC, Intel Xeon).", "melt, quench and vibrations of the glass with PET-MAD, 6 runs (101 atoms): 2,112 to 2,162 s each on 4 vCPUs (AMD EPYC).", "r²SCAN relaxation of the glass in our DFT code, 6 runs (101 atoms): 88 to 740 s each on 16 vCPUs (AMD EPYC).", "levels of the glass in our DFT code, once with HSE06 and twice with dielectric-dependent PBE0, 6 runs (101 atoms): 194 to 850 s each on 16 vCPUs (AMD EPYC, Intel Xeon).", "melt and quench of the film with PET-MAD, 16 runs (130 atoms): 825 to 1,561 s each on 4 vCPUs (Intel Xeon).", "relaxation of the sheet on the film with PET-MAD and D3, 16 runs (166 atoms): 211 to 730 s each on 4 vCPUs (AMD EPYC, Intel Xeon).", "r²SCAN+rVV10 relaxation of the stack in our DFT code, 16 runs (166 atoms): 84 to 163 s each on 16 vCPUs (AMD EPYC)."]}